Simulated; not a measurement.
{"formula": "Y2NiIr4Ge3", "space_group": "P-4m2", "property": "magnetic ground state among collinear orders", "method": {"name": "r²SCAN", "program": "dft", "known_error": "On metals of V to Ni other than oxides and halides in our tests, it told rightly whether a magnet has a net moment or is an antiferromagnet in 82 of 96, made strong magnets' net moments 14% too large on average, and gave moments to 13 of 22 that have no magnetic order. Its competing phases and elements may have used any of our builds. Put on one zero, their energies agreed within 0.13 meV per atom in nine of ten, but about one magnetic run in fifty ended in another state."}, "notes": ["The moments are spins alone, and a site's is that within a sphere whose radius is about 0.4 of its atom's shortest bond.", "A label such as Ir3 counts that element's sites, in the structure's order.", "The values with spin–orbit coupling rest on a further run, with no atom moved and the spins started along c. All the others leave it out.", "The polarisation is averaged over about 0.1 eV.", "Moments that are too large can reverse the polarisation's sign, as they do in iron.", "In our tests r²SCAN made most magnetic metals' net moments too large, a few by over half. A weak moment can be several times too large, and even a large one may not be real."], "caution": "Some of these results are doubtful; see the notes after them.", "values": {"magnetic_order": "ferromagnetic", "kind_of_order_is_decided_in_this_method": false, "net_moment_μB_per_formula_unit": 0.38, "magnetisation_T": 0.025, "site_moments_μB": {"Ni": 0.35, "Ir3": 0.06}, "spin_polarisation_at_fermi_level_percent": 5, "with_spin_orbit": {"sizes_of_spin_moments_μB": {"Ni": 0.34}, "net_spin_moment_μB_per_formula_unit": 0.42}, "without_it_on_the_same_k_points": {"sizes_of_spin_moments_μB": {"Ni": 0.39}, "net_spin_moment_μB_per_formula_unit": 0.47}, "list_of_orders": [{"order": "parallel spins", "energy_meV_per_magnetic_atom": 0}, {"order": "spins opposed in all of the Ni–Ni pairs at 10.21 Å", "energy_meV_per_magnetic_atom": 0.2}, {"order": "no moments", "energy_meV_per_magnetic_atom": 3.0}]}, "structure": {"cell": {"a": 4.117, "c": 10.207}, "sites": [["Y", "2g", 0, 0.5, 0.2472], ["Ni", "1a", 0, 0, 0], ["Ir", "1c", 0.5, 0.5, 0.5], ["Ir", "1d", 0, 0, 0.5], ["Ir", "2g", 0, 0.5, 0.8681], ["Ge", "1b", 0.5, 0.5, 0], ["Ge", "2g", 0, 0.5, 0.633]], "relaxed_in": "r²SCAN", "starting_structure": "a calculated one from the Alexandria database"}, "ground_state": {"method": "r²SCAN", "program": "dft", "energy_above_hull_meV_per_atom": 44}, "notes_on_the_results": {"notes": ["By their coarse meshes of k-points, the list's energies can be several meV off.", "The magnetic order is undecided, since the lowest states are too close to rank with confidence. One of them has opposed spins and no net moment, and the values are for another. DFT often gives a metal weak moments that the real one lacks, so this one's may not be real.", "No state is clearly lower than this one, of those found from seven collinear starts. The list's distances and energies, per Ni, are from rougher runs with fewer k-points, on the structure relaxed from parallel spins. With the full k-points, and relaxed only where that promised a gain, the best other state lies 0.2 meV per Ni lower. That is so slight that parallel spins are shown by convention."]}}